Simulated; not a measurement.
{"formula": "OsO3F2", "space_group": "P2_1/c", "property": "band gap under pressure", "method": {"name": "r²SCAN+rVV10, from cells of slightly less and more volume with the shape and atoms relaxed, at 0 K", "program": "dft", "known_error": "In our tests of r²SCAN on nine mostly stiff crystals without moments, the gap's dE/d ln V was on average 1.0 eV from the measured one and its dE/dP 7 meV per GPa, though a soft crystal's error per GPa can be many times that."}, "notes": ["Its molecules, chains or layers are only weakly bound to one another, so the modulus, and any slope per GPa, is rough.", "The slopes leave out spin–orbit coupling, which can change them.", "The remaining notes are on the crystal's structure and ground state.", "The gap in r²SCAN+rVV10 is typically 20 to 30% too narrow, by our tests."], "caution": "Some of these results are doubtful; see the notes after them.", "structure": {"cell": {"a": 5.323, "b": 4.856, "c": 11.942, "beta": 98.97}, "sites": [["Os", "4e", 0.1982, 0.2219, 0.3664], ["O", "4e", 0.2453, 0.096, 0.9878], ["O", "4e", 0.3401, 0.581, 0.9044], ["O", "4e", 0.4033, 0.1305, 0.7903], ["F", "4e", 0.0481, 0.043, 0.2082], ["F", "4e", 0.1305, 0.6069, 0.1134]], "relaxed_in": "r²SCAN+rVV10", "starting_structure": "a calculated one from the Materials Project"}, "values": {"gap_slope_with_pressure_meV_per_GPa": -10.9, "gap_slope_with_log_volume_eV": 0.26, "least_direct_gap_slope_with_log_volume_eV": -0.11, "hydrostatic_bulk_modulus_GPa": 23.5}, "ground_state": {"method": "r²SCAN+rVV10", "program": "dft", "energy_above_hull_meV_per_atom": 0, "band_gap_eV": 2.76, "band_gap_with_spin_orbit_eV": 2.68, "magnetic_order": "none"}, "notes_on_the_results": {"notes": ["With 2% less and more volume (steps of 0.02 in ln V), and the shape and atoms relaxed, the pressure changes by +0.51 and −0.42 GPa, which is a bulk modulus of 23.5 GPa. Each 1% of volume changes a by 0.40%, b by 0.33% and c by 0.28%, and the angles too.", "The r²SCAN+rVV10 gap changes by −5 meV when squeezed and by +5 meV when stretched, so dE/d ln V is 0.26 eV and dE/dP is −10.9 meV per GPa.", "The least direct gap changes by +2 meV when squeezed and by −2 meV when stretched, so its dE/d ln V is −0.11 eV and its dE/dP is 4.5 meV per GPa.", "A slope of under 1 eV in the volume is within the method's error, so even its sign is unsure."]}, "run_times": {"this_property": ["r²SCAN+rVV10 relaxation in a fixed cell, 9 runs (24 atoms, 120 k-points): from 10 s (1 step) to 34 s (7 steps) on 16 vCPUs (AMD EPYC), summing to 2.8 min.", "r²SCAN+rVV10 single point with band energies, 3 runs (24 atoms, 32 k-points, bands at 42 k-points): 8 to 9 s each on 16 vCPUs (AMD EPYC), summing to 25 s.", "Together these used 52 vCPU-minutes."]}}